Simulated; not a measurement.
{"formula": "NaZn3(CO3)4", "space_group": "R32", "property": "band gap", "method": {"name": "HSE06, without phonons or spin–orbit coupling", "program": "dft", "known_error": "In our tests HSE06 and r²SCAN disagreed on which magnets are half-metals, as on Co₂MnSi and Co₂FeSi, and we have no test of one spin's gap against measurement."}, "notes": ["HSE06 exaggerates a metal's splitting of the spins, and can make a half-metal of one that really has no such gap, or no moments.", "The calculation keeps the crystal's symmetry, so it could miss a gap that needs orbitals or charges to order, or atoms to pair.", "The remaining notes are on the crystal's structure and ground state.", "Without a U, r²SCAN can turn an insulating oxide or halide with moments into a metal.", "r²SCAN can give a metal moments that are too large, or that the real one lacks, and can choose the wrong order."], "caution": "The crystal's structure or ground state is in some doubt; see the notes after the results.", "structure": {"cell": {"a": 9.498, "c": 7.813}, "sites": [["Na", "3a", 0, 0, 0], ["Zn", "9d", 0.5371, 0, 0], ["C", "3b", 0, 0, 0.5], ["C", "9e", 0.4589, 0, 0.5], ["O", "9e", 0.5949, 0, 0.5], ["O", "9e", 0.8652, 0, 0.5], ["O", "18f", 0.0052, 0.2035, 0.188]], "relaxed_in": "r²SCAN", "starting_structure": "a calculated one from the Alexandria database"}, "values": {"band_gap_eV": 0.0, "gap_of_one_spin_eV": 6.53}, "ground_state": {"method": "r²SCAN", "program": "dft", "energy_above_hull_meV_per_atom": 40, "band_gap_eV": 0.0, "magnetic_order": "ferromagnetic", "kind_of_order_is_decided_in_this_method": false}, "notes_on_the_results": {"notes": ["It is a half-metal in HSE06: the majority spin has a gap of 6.53 eV, with the Fermi level about 0.5 eV above the gap's lower edge.", "In r²SCAN it is a half-metal too.", "The remaining notes are on the crystal's structure and ground state.", "The magnetic order is undecided, since the lowest states are too close to rank with confidence.", "The ground state's Fermi level lies about 0.2 eV below a gap of about 4.8 eV, with 1 hole between them for every 20 atoms. A functional without exact exchange, or a high symmetry, can spread out a carrier that the real crystal traps."]}, "run_times": {"this_property": ["HSE06 single point with band energies (20 atoms, 100 k-points, bands at 4 k-points, spin-polarised): 2.2 min on 16 vCPUs (Intel Xeon)."]}}